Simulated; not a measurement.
{"formula": "YRhPdSn", "space_group": "F-43m", "property": "band gap", "method": {"name": "HSE06, without phonons or spin–orbit coupling", "program": "dft", "known_error": "In our tests HSE06 closed several narrow gaps, of up to 0.3 eV, and an optical one of 0.75 eV. A zero can also be false where the real crystal has a lower symmetry."}, "structure": {"cell": {"a": 6.682}, "sites": [["Y", "4a", 0, 0, 0], ["Rh", "4c", 0.25, 0.25, 0.25], ["Pd", "4d", 0.75, 0.75, 0.75], ["Sn", "4b", 0.5, 0.5, 0.5]], "relaxed_in": "r²SCAN", "starting_structure": "a calculated one from the Alexandria database"}, "values": {"band_gap_eV": 0.0, "band_gap_with_spin_orbit_eV": null}, "ground_state": {"method": "r²SCAN", "program": "dft", "energy_above_hull_meV_per_atom": 70, "band_gap_eV": 0.0, "band_gap_with_spin_orbit_eV": 0.0, "magnetic_order": "none"}, "notes_on_the_results": {"notes": ["HSE06 with spin–orbit coupling wasn't run, since so plain a metal would have no gap with it either."]}, "run_times": {"this_property": ["HSE06 single point with band energies (4 atoms, 6×6×6 k-mesh, bands at 5 k-points): 18 s on 16 vCPUs (AMD EPYC)."]}}